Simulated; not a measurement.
{"formula": "Ta4AlC3", "space_group": "P6_3/mmc", "property": "the elastic constants, and the bulk, shear and Young's moduli", "method": {"name": "small strains, starting from the crystal as relaxed in LDA", "program": "our DFT code", "run_in": "LDA", "as_run": ["Our DFT code strained the relaxed crystal, in LDA."], "in_general": "The cell is strained slightly along each independent direction, its atoms are relaxed, and the elastic constants are read from the stresses, in the ground state's own method and magnetic order. The moduli are Hill's means for a dense polycrystal at 0 K. They say how a perfect crystal gives at first, and nothing of when it yields or breaks. Our DFT code, VASP or ABINIT gives the forces and stresses, and our own scripts fit the constants to them. Outside our DFT code they also relax the atoms, and they correct VASP's stress for its cutoff.", "caveats": ["Two forms have this group. This is β, with some Ta in trigonal prisms of C, and α is calculated apart."]}, "notes": ["Our DFT code strained the relaxed crystal, in LDA."], "structure": {"cell": {"a": 3.058, "c": 24.315}, "sites": [["Ta", "4f", "1/3", "2/3", 0.0547], ["Ta", "4f", "1/3", "2/3", 0.6592], ["Al", "2c", "1/3", "2/3", 0.25], ["C", "2a", 0, 0, 0], ["C", "4e", 0, 0, 0.1102]], "relaxed_in": "LDA", "starting_structure": "a calculated one from the Materials Project"}, "values": {"bulk_modulus_in_GPa": 262, "shear_modulus_in_GPa": 163, "Young's_modulus_in_GPa": 405}, "notes_on_the_results": {"notes": ["Elastic constants in GPa (atoms relaxed under strains of about 2%, x along a and y in the plane of a and b): C₁₁ = 492, C₁₂ = 144, C₁₃ = 159, C₃₃ = 450, C₄₄ = 160.", "A polycrystal, by Hill's mean: bulk modulus 262 GPa, shear modulus 163 GPa, Young's modulus 405 GPa, Poisson's ratio 0.24."]}, "run_times": {"this_calculation": ["Our DFT code, LDA relaxation in a fixed cell for the elastic constants, 4 runs (16 atoms, 1,452 k-points): from 21 s to 1.7 min (both of those: 5 steps) on 16 vCPUs, summing to 3.5 min."]}}